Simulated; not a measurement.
{"step": "CH3CCH* → CH3CC* + H*", "face": "CoAl(110)", "about": "Part of a network of reactions for the thermal atomic layer deposition of CoAl on itself. The slab was cut from the crystal at rev-vdW-DF2's lattice (a = 2.839 Å), and is 6.2 Å thick, with its lowest 50% of atoms held and Al and Co outermost. It's the face that NiAl and RhAl have lowest in rev-vdW-DF2, and its surface energy is 5% above that of CoAl's own lowest, (210), at the middle of the film's range of chemical potentials. In rev-vdW-DF2's tests of this slab with Cl, CO and an adatom, a finer k-mesh than the energies' moved an energy of adsorption by up to 0.02 eV (0.8%), a wider cell (where the site was the same) by 0.006 eV (0.3%), and more held layers by 0.04 eV (1.9%), where the percentages are of those energies' mean size. The clean slab has no moment in rev-vdW-DF2, but r²SCAN+rVV10 has a magnetic state that is 41 meV an atom lower, which isn't used.", "method": "Plane-wave PAW DFT in our DFT code. rev-vdW-DF2 made the structures and vibrations, from starts that learned potentials proposed, and r²SCAN+rVV10, optB88-vdW and RPBE are single points on those structures. optB88-vdW is close kin to rev-vdW-DF2, so their agreement shows little, and RPBE has no dispersion, so it binds large fragments too weakly. A star marks what is adsorbed. Each fragment is alone in its cell on a clean face, where a film that grows is crowded and rough. Energies are electronic, with no zero-point energy unless they say so. The slab is Al32Co32, with its lowest 32 atoms held, in a cell of 0.91 nm² by 22.5 Å, with a dipole correction. Its k-mesh is 2×2 shifted for structures and 3×3 shifted for energies, which are extrapolated from a Gaussian smearing of 0.2 eV. Each energy had a search for lower electronic states. rev-vdW-DF2's also tested for a magnet, and the other methods have spin only where it found one. Wavenumbers are with the slab held still, so by the reduced mass the stretch of a bond to one of its atoms is too low, by up to about half where that atom is much the lighter. Reactants and products are each at their lowest found, and apart, from runs that aren't among those timed here. Free molecules and solids were relaxed in rev-vdW-DF2 too, in cells and meshes of their own, and each method has one cutoff for them and the slab. Atoms count as bonded within 1.22 times the sum of their covalent radii plus 0.1 Å, and hollows of different stacking aren't told apart.", "search": "The learned potential PET-MAD began 18 scans and 40 guesses with the bonds half made, and refined the lowest, which it also tried at 24 other places. Another learned potential climbed from 32 copies of the lowest tops. DFT tried 2 of the lowest paths, and a lower one may exist. Moves between sites and conformers are taken to be faster than the step. One calculator jumped between all these structures, which is the likely cause of any warning on its trajectory's energy.", "known_errors": ["Against 15 barriers of small molecules on Ru, Rh, Ir and NiAl, derived from measurements (three are those of functionals that match molecular beams, one of them RPBE), the mean absolute error was 0.41 eV (46% of the mean size) in rev-vdW-DF2, 0.50 (55%) in r²SCAN+rVV10, 0.35 (39%) in optB88-vdW and 0.16 (18%) in RPBE. On average rev-vdW-DF2 put the 7 from the gas 0.56 eV (77%) too low, the 5 splittings on the surface 0.29 eV (31%) too low and the 3 recombinations 0.28 eV (22%) too high. In rev-vdW-DF2, 29 differences between them of over 0.2 eV (0.87 on average) were 58% off, and 86% had the right sign. So rev-vdW-DF2 missed our pass mark (0.2 eV and 25%, with differences under 50% off and 85% right in sign). RPBE met it. Trends between faces are barely tested. No measured case had a halogen, a precursor or a large ligand, or was on Mo or a silicide.", "A random 162 steps were searched again on PET-MAD alone, about three times as hard and from another seed. In rev-vdW-DF2 its top was over 0.1 eV lower (about 14% of a typical barrier) in 24, and that much higher in 11. Only 10 of the lower ones were converged saddles that lead to the products, and those were at most 0.5 eV lower.", "As a test of the program alone, VASP made r²SCAN+rVV10 single points on the same structures for 1099 steps of smaller fragments without spin. Its barriers differed from our DFT code's by a mean 0.004 eV (0.6% of their mean size), and by at most 0.03."], "outcome": "The top is a saddle that was converged on DFT's forces, with a negative curvature along its mode. DFT relaxations from its two sides gave the structures before and after it. Those could stop at 0.05 eV/Å, so either may be a shelf and no true minimum.", "top_above_the_reactants_eV": {"rev-vdW-DF2": 0.99, "r²SCAN+rVV10": 1.08, "optB88-vdW": 1.03, "RPBE": 0.94, "range": "0.14 eV, 14% of their mean size (0.09 eV without RPBE)"}, "top_above_the_free_molecule_eV": {"rev-vdW-DF2": -1.93, "r²SCAN+rVV10": -2.24, "optB88-vdW": -1.75, "RPBE": -1.05, "range": "1.19 eV, 68% of their mean size (0.49 eV without RPBE)", "signs": "agree"}, "reaction_energy_eV": {"rev-vdW-DF2": 0.12, "r²SCAN+rVV10": 0.15, "optB88-vdW": 0.15, "RPBE": 0.07, "range": "0.08 eV, 65% of their mean size (0.03 eV without RPBE)", "signs": "agree"}, "rates": {"about": "By transition-state theory, at kT/h over the highest in free energy of the top and the two sides, with no tunnelling, diffusion or count of equivalent paths. Where two fragments meet, a constant is per site, and is to be multiplied by both coverages. The adsorbate's atoms vibrate harmonically on a rigid slab, with imaginary modes and those under 50 cm⁻¹ raised to that, which understates the entropy of what is loosely bound.", "°C": [200, 300, 400], "forward": {"rev-vdW-DF2_zero_point_change_to_the_top_eV": -0.16, "rev-vdW-DF2_prefactor_over_the_top_at_300_°C_per_s": "6.7e+13", "log10_rate_constant_per_s": {"rev-vdW-DF2": [4.9, 6.5, 7.7], "r²SCAN+rVV10": [3.9, 5.7, 7.0], "optB88-vdW": [4.4, 6.2, 7.4], "RPBE": [5.4, 6.9, 8.0], "range": [1.5, 1.2, 1.0], "range_without_RPBE": [1.0, 0.8, 0.7]}}, "backward": {"rev-vdW-DF2_zero_point_change_to_the_top_eV": -0.01, "rev-vdW-DF2_prefactor_over_the_top_at_300_°C_per_s": "1.1e+13", "log10_rate_constant_per_s": {"rev-vdW-DF2": [3.9, 5.5, 6.7], "r²SCAN+rVV10": [3.2, 5.0, 6.2], "optB88-vdW": [3.7, 5.4, 6.6], "RPBE": [3.8, 5.4, 6.6], "range": [0.7, 0.5, 0.5], "range_without_RPBE": [0.7, 0.5, 0.5]}}, "from_the_gas": {"about": "Of an ideal gas that is trapped at every collision, and then either leaves or takes this step, on 15 sites a nm².", "collisions_per_site_and_s_at_10_Pa": [13000.0, 12000.0, 11000.0], "log10_chance_per_collision": {"rev-vdW-DF2": [0.0, 0.0, 0.0], "r²SCAN+rVV10": [0.0, 0.0, 0.0], "optB88-vdW": [0.0, 0.0, 0.0], "RPBE": [0.0, 0.0, 0.0], "range": [0.0, 0.0, 0.0], "range_without_RPBE": [0.0, 0.0, 0.0]}}}, "in_rev-vdW-DF2": {"apart": {"CH3CCH*": "C to 1 Al and 2 Co (×2)", "CH3CC*": "C to 1 Al and 2 Co; C to 1 Al and 1 Co", "H*": "H to 2 Co"}, "along_the_path": {"before": {"eV_against_the_top_on_the_structures_mesh": -0.48, "parting_C1–H2_Å": 1.11, "bonded": "C to 1 Al and 2 Co; C to 2 Al and 1 Co"}, "top": {"eV_against_the_top_on_the_structures_mesh": 0.0, "parting_C1–H2_Å": 1.55, "bonded": "C to 1 Al and 2 Co; H to 1 Co; C to 1 Co"}, "after": {"eV_against_the_top_on_the_structures_mesh": -0.69, "parting_C1–H2_Å": 2.8, "bonded": "C to 1 Al and 2 Co; H to 1 Al and 2 Co; C to 1 Co"}}, "at_the_top": {"bonds_to_the_slab_Å": {"C1–Co(s)": [1.81, 2.03], "C1–Al(s)": [2.15], "H2–Co(s)": [1.53], "C3–Co(s)": [2.01]}, "own_bonds_Å": {"C1–C3": 1.3, "C3–C4": 1.47, "C4–H5": 1.1, "C4–H6": 1.1, "C4–H7": 1.1}, "bader_charge_e": -0.87, "bader_charges_e": {"C1": -0.74, "H2": -0.04, "C3": -0.26, "C4": 0.07, "H5": 0.04, "H6": 0.03, "H7": 0.03}, "work_function_eV": {"clean": 5.0, "with_it": 4.32}, "d_band_centre_of_the_bonded_atoms_when_clean_eV": -0.72, "largest_move_of_a_slab_atom_Å": 0.16, "wavenumbers_cm-1": "802i 56 94 132 244 293 322 336 385 553 942 991 1008 1348 1408 1414 1716 1813 2923 2976 3003", "structure_Å": "C1 0.00 0.00 1.19; H2 -0.15 -1.53 1.43; C3 0.54 1.01 1.82; C4 0.70 1.72 3.10; H5 1.77 1.86 3.32; H6 0.22 1.18 3.93; H7 0.25 2.73 3.04; Al(s) -1.38 1.12 -0.02; Co(s) 1.24 1.01 -0.06; Co(s) -0.42 -1.25 -0.05"}}, "notes": ["No barrier was sought between the gas and its adsorbed state."], "run_times": ["a search for a fragment's poses with the learned potential PET-MAD (71 atoms): 340 s on 16 vCPUs (AMD EPYC).", "a search for a step's saddles with the learned potential PET-MAD (71 atoms): 707 s on 16 vCPUs (AMD EPYC).", "rev-vdW-DF2 search for a saddle and its ends in our DFT code, with the learned potential PET-MAD choosing the steps (71 atoms): 549 s on 16 vCPUs (AMD EPYC).", "rev-vdW-DF2 relaxation of a slab in our DFT code (64 atoms): 17 s on 16 vCPUs (AMD EPYC).", "rev-vdW-DF2 single point on a slab in our DFT code, with a search for lower electronic states, 3 runs (64 to 71 atoms): 11 to 409 s each on 16 vCPUs (AMD EPYC).", "r²SCAN+rVV10 single point on a slab in our DFT code, with a search for lower electronic states, 2 runs (64 to 71 atoms): 62 to 125 s each on 16 vCPUs (AMD EPYC).", "optB88-vdW single point on a slab in our DFT code, with a search for lower electronic states, 2 runs (64 to 71 atoms): 23 to 38 s each on 16 vCPUs (AMD EPYC).", "RPBE single point on a slab in our DFT code, with a search for lower electronic states, 2 runs (64 to 71 atoms): 15 to 26 s each on 16 vCPUs (AMD EPYC, Intel Xeon).", "searches for saddles and their ends with a learned potential, and not DFT (71 atoms): 30 s on one shared H100.", "rev-vdW-DF2 force constants of an adsorbate by finite differences in our DFT code, 2 runs (71 atoms): 224 to 375 s each on 16 vCPUs (AMD EPYC)."]}